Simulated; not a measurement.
{"formula": "CsKCl2", "space_group": "R-3m", "property": "refractive index and optical absorption", "method": {"name": "r²SCAN+rVV10 by independent particles, moved to HSE06's gap, without excitons, local fields, phonons or spin–orbit coupling", "program": "dft", "known_error": "In our tests on 54 crystals with direct gaps over 1.2 eV, it missed the refractive index measured below the gap by 3% on average, while Abbe numbers were about a quarter too high, and absorption near the edge was often only half the measured."}, "notes": ["The onsets rest on HSE06's gap, which is too narrow in such halides, and leave out excitons, which lower a real edge and so take back part of that error. In our tests on five, that gap lay from 1.5 eV under the measured edge of absorption to 0.3 above it.", "The remaining notes are on the crystal's structure and ground state.", "The gap of a halide in r²SCAN+rVV10 is typically 25 to 35% too narrow, by our tests."], "values": {"refractive_index_at_long_wavelengths": 1.57, "electronic_permittivity": 2.47, "refractive_index_at_589_nm": 1.59, "birefringence_at_long_wavelengths": 0.003, "birefringence_at_589_nm": 0.004, "abbe_number": 49, "onset_of_direct_absorption_at_1_per_μm_eV": 6.37, "onset_above_band_gap_eV": 0.04, "onset_of_direct_absorption_at_10_per_μm_eV": 6.91, "direct_absorption_at_589_nm_per_μm": 0, "efficiency_of_an_ideal_solar_cell_0.5_μm_thick_by_direct_absorption_percent": 0.0}, "structure": {"cell": {"a": 4.603, "c": 23.19}, "sites": [["Cs", "3a", 0, 0, 0], ["K", "3b", 0, 0, 0.5], ["Cl", "6c", 0, 0, 0.2402]], "relaxed_in": "r²SCAN+rVV10", "starting_structure": "a calculated one from the Alexandria database"}, "ground_state": {"method": "r²SCAN+rVV10", "program": "dft", "energy_above_hull_meV_per_atom": 31, "magnetic_order": "none"}, "notes_on_the_results": {"notes": ["Every transition is moved up by 0.81 eV, which makes the least direct gap 6.33 eV, as in HSE06. That is also its band gap.", "The transition across r²SCAN+rVV10's least direct gap, at Γ, is allowed: its Kane energy 2|p|²/m is 2.21 eV, as a mean over polarisations (0.00 across c and 6.6 along c). Another strong transition lies only 0.04 eV higher, and isn't counted.", "The polarisations' onsets lie close together: their spread, from where one reaches 1 per μm to where all do, is 0.04 eV.", "Up to 13 eV, the mean ε₂, smoothed by 0.1 eV, has peaks of 1.3 at 7.4 eV, 3.1 at 9.1 eV, 4.1 at 10.7 eV and 2.8 at 11.7 eV."]}, "run_times": {"this_property": ["HSE06 single point with band energies (4 atoms, 32 k-points, bands at 1 k-point): 3 s on 16 vCPUs (AMD EPYC).", "r²SCAN+rVV10 single point with independent-particle optics (4 atoms, 108 k-points, 43 bands, k·p interpolation between the k-points): 19 s on 4 vCPUs (Intel Xeon).", "r²SCAN+rVV10 single point with independent-particle optics (4 atoms, 108 k-points, 1 k-point for the optics, 16 empty bands): 12 s on 4 vCPUs (Intel Xeon).", "Together these used 2.9 vCPU-minutes."]}}